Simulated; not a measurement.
{"formula": "Rb3LiU3Se8", "space_group": "R-3m", "property": "band gap", "method": {"name": "HSE06, without phonons or spin–orbit coupling", "program": "dft", "known_error": "We have no test on such magnets, and in our tests on four magnetic dioxides of actinides HSE06 missed the measured gap by 0.3 eV on average."}, "notes": ["The least direct gap is taken within one spin.", "Spin–orbit coupling, which is left out, splits a partly filled f shell, and may change this gap markedly.", "Coordinates of k are in the reciprocal axes of the conventional cell.", "The remaining notes are on the crystal's structure and ground state.", "A partly filled 5f shell has several states in r²SCAN, and a calculation can end in one that is up to 0.1 eV per atom above the lowest, with another gap and another ranking of the magnetic orders.", "The ground state's moments on uranium are the spins alone, without the orbital moments that spin–orbit coupling brings. The real moments on uranium, and their order, may be quite different, or they may vanish.", "r²SCAN puts the filled 5f levels of uranium too high and the empty ones too low, so the real gap may be much wider than r²SCAN's.", "r²SCAN+rVV10 can choose the wrong magnetic order, or give one to a crystal that really has none."], "caution": "Some of these results are doubtful; see the notes after them.", "values": {"band_gap_eV": 2.24, "gap_type": "indirect", "valence_top_at": "zone-boundary point k = (0, 0.5, 1)", "conduction_bottom_at": "zone-boundary point k = (0.5, 0, 0.5)", "least_direct_gap_eV": 2.27, "least_direct_gap_at": "zone-boundary point k = (0, 0.5, 1)", "band_gap_with_spin_orbit_eV": null}, "structure": {"cell": {"a": 8.366, "c": 23.725}, "sites": [["Rb", "9d", 0.5, 0, 0.5], ["Li", "3a", 0, 0, 0], ["U", "9e", 0.5, 0, 0], ["Se", "6c", 0, 0, 0.2664], ["Se", "18h", 0.1608, 0.8392, 0.6028]], "relaxed_in": "r²SCAN+rVV10", "starting_structure": "a calculated one from the Alexandria database"}, "ground_state": {"method": "r²SCAN+rVV10", "program": "dft", "energy_above_hull_meV_per_atom": 34, "band_gap_eV": 0.5, "band_gap_with_spin_orbit_eV": 0.41, "magnetic_order": "ferromagnetic", "kind_of_order_is_decided_in_this_method": false}, "notes_on_the_results": {"notes": ["Both edges belong to the majority spin.", "HSE06's state is the lower of two that were found with the d or f orbitals filled differently, by 2 meV per atom.", "HSE06 with spin–orbit coupling isn't set up here for magnets. The change that the coupling makes in r²SCAN+rVV10 would leave a gap of 2.15 eV, but what it does to this partly filled shell there needn't hold in HSE06.", "The remaining notes are on the crystal's structure and ground state.", "The magnetic order is undecided, since the lowest states are too close to rank with confidence."]}, "run_times": {"this_property": ["HSE06 single point with band energies, 2 runs (15 atoms, 16 k-points, bands at 4 k-points, spin-polarised): 4.0 to 4.5 min each on 16 vCPUs (AMD EPYC).", "PBEsol+U single point, 2 runs (15 atoms, 9 k-points, spin-polarised): 7 to 38 s each on 4 vCPUs (AMD EPYC).", "PBEsol+U search for the lowest filling of the orbitals (15 atoms, 9 k-points, spin-polarised, light settings): 74 s on 4 vCPUs (AMD EPYC).", "Together these used 2.4 vCPU-hours."]}}